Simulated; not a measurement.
{"formula": "C13H7Cl2N2O2", "space_group": "P-1", "property": "refractive index and optical absorption", "method": {"name": "r²SCAN+rVV10 by independent particles, moved to HSE06's gap, without excitons, local fields, phonons or spin–orbit coupling", "program": "dft", "known_error": "We have no test on magnets, and in our tests on 54 other crystals with direct gaps over 1.2 eV, it missed the refractive index measured below the gap by 3% on average."}, "notes": ["In a magnet one shift for all transitions is crude, and those within an ion's own shell, which colour many such crystals, are missing. Local fields, which are strong in a molecule or a molecular ion, would lower the index most along its bonds, and can halve the birefringence, though they hardly changed a carbonate's.", "The onsets rest on HSE06's gap, which is too narrow in such crystals, and leave out excitons, which lower a real edge and so take back much of that error, or reverse it. In our two tests, that gap lay 0.3 and 0.4 eV above the measured edge of absorption.", "Coordinates of k are in the reciprocal axes of the conventional cell.", "The remaining notes are on the crystal's structure and ground state.", "r²SCAN+rVV10 can choose the wrong magnetic order, or give one to a crystal that really has none."], "caution": "The crystal's structure or ground state is in some doubt; see the notes after the results.", "values": {"refractive_index_at_long_wavelengths": 1.9, "electronic_permittivity": 3.63, "refractive_index_at_589_nm": 2.18, "refractive_index_at_589_nm_by_polarisation": {"at 50° from a": 1.85, "at 41° from a": 2.25, "at 41° from b": 2.4}, "birefringence_at_long_wavelengths": 0.355, "birefringence_at_589_nm": 0.55, "abbe_number": null, "onset_of_direct_absorption_at_1_per_μm_eV": 2.16, "onset_above_band_gap_eV": 0.06, "onset_of_direct_absorption_at_10_per_μm_eV": 2.17, "direct_absorption_at_589_nm_per_μm": 0, "efficiency_of_an_ideal_solar_cell_0.5_μm_thick_by_direct_absorption_percent": 7.6}, "structure": {"cell": {"a": 7.452, "b": 7.993, "c": 11.232, "alpha": 87.16, "beta": 70.93, "gamma": 69.36}, "sites": [["C", "2i", 0.0131, 0.2332, 0.4287], ["C", "2i", 0.0973, 0.9605, 0.3087], ["C", "2i", 0.0964, 0.9831, 0.7033], ["C", "2i", 0.1522, 0.0663, 0.374], ["C", "2i", 0.1489, 0.0885, 0.7788], ["C", "2i", 0.1817, 0.7071, 0.5786], ["C", "2i", 0.2029, 0.3138, 0.8573], ["C", "2i", 0.2227, 0.4732, 0.8806], ["C", "2i", 0.2339, 0.173, 0.9351], ["C", "2i", 0.2345, 0.8157, 0.6429], ["C", "2i", 0.2754, 0.4853, 0.9871], ["C", "2i", 0.286, 0.1835, 0.041], ["C", "2i", 0.3062, 0.3438, 0.0656], ["H", "2i", 0.0547, 0.315, 0.4813], ["H", "2i", 0.1955, 0.5832, 0.8209], ["H", "2i", 0.303, 0.0172, 0.3814], ["H", "2i", 0.2914, 0.6082, 0.0096], ["H", "2i", 0.2915, 0.578, 0.5348], ["H", "2i", 0.31, 0.0723, 0.1001], ["H", "2i", 0.3473, 0.3591, 0.1474], ["O", "2i", 0.1161, 0.3506, 0.6702], ["O", "2i", 0.2137, 0.884, 0.9304], ["N", "2i", 0.1512, 0.258, 0.7601], ["N", "2i", 0.2, 0.0338, 0.8845], ["Cl", "2i", 0.2781, 0.7575, 0.2369], ["Cl", "2i", 0.4819, 0.743, 0.6449]], "relaxed_in": "r²SCAN+rVV10", "starting_structure": "a measured one from the Crystallography Open Database"}, "ground_state": {"method": "r²SCAN+rVV10", "program": "dft", "energy_above_hull_meV_per_atom": 460, "magnetic_order": "antiferromagnetic"}, "notes_on_the_results": {"notes": ["Every transition is moved up by 1.02 eV, which makes the least direct gap 2.16 eV, as in HSE06. The band gap in HSE06 is 2.10 eV, and without phonons nothing is absorbed between the two.", "The transition across r²SCAN+rVV10's least direct gap, at the zone-boundary point k = (0, 0.5, 0), is weak: its Kane energy 2|p|²/m is 0.04 eV, as a mean over polarisations. The first transition at that point whose mean Kane energy is 1 eV or more lies 1.61 eV higher. But absorption is strong just above that gap, so the transition across the least direct gap doesn't describe the edge.", "Up to 9 eV, the mean ε₂, smoothed by 0.1 eV, has 6 peaks, of which the lowest in energy and the most prominent are 1.1 at 2.9 eV, 4.3 at 3.9 eV, 4.3 at 4.7 eV and 4.4 at 5.8 eV.", "The mean index rises by 0.0371 from 656 to 486 nm, for an Abbe number of 32.4, which doesn't count, since the crystal absorbs at or near those wavelengths.", "Sunlight (AM1.5G) offers 12.4 mA/cm² above the band gap of 2.10 eV, of which a film 500 nm thick on a mirror, with no reflection at its front, absorbs 4.6 by direct transitions. With only the radiative loss of a perfect absorber with that gap, a film's efficiency would be 7.6%.", "The remaining notes are on the crystal's structure and ground state.", "Its volume ends 7% smaller than in the measured structure from which it began. The calculation leaves out thermal and zero-point expansion.", "Where a spin is spread over several atoms, as here, the gap in r²SCAN+rVV10 was typically about half of HSE06's in our tests."]}, "run_times": {"this_property": ["HSE06 single point with band energies (52 atoms, 18 k-points, bands at 6 k-points, spin-polarised): 91 s on 32 vCPUs (Intel Xeon).", "r²SCAN+rVV10 single point with independent-particle optics (52 atoms, 75 k-points, 231 bands, k·p interpolation between the k-points, spin-polarised): 2.5 min on 16 vCPUs (AMD EPYC).", "r²SCAN+rVV10 single point with independent-particle optics (52 atoms, 75 k-points, 1 k-point for the optics, 64 empty bands, spin-polarised): 2.9 min on 16 vCPUs (AMD EPYC).", "Together these used 2.2 vCPU-hours."]}}